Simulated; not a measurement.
{"formula": "C9H11MnN9O2", "space_group": "C2/c", "property": "refractive index and optical absorption", "method": {"name": "r²SCAN+rVV10 by independent particles, moved to HSE06's gap, without excitons, local fields, phonons or spin–orbit coupling", "program": "dft", "known_error": "We have no test on magnets, and in our tests on 54 other crystals with direct gaps over 1.2 eV, it missed the refractive index measured below the gap by 3% on average."}, "notes": ["In a magnet one shift for all transitions is crude, and those within an ion's own shell, which colour many such crystals, are missing. Local fields would lower the index and the absorption most for light polarised perpendicular to its chains.", "The onsets share the error of HSE06's gap. In our tests on eight chalcogenides of divalent manganese, HSE06 missed the measured gap by 0.3 eV on average, and was about 1 eV too narrow in the one oxide.", "Coordinates of k are in the reciprocal axes of the conventional cell.", "The remaining notes are on the crystal's structure and ground state.", "r²SCAN makes azides too stable beside N₂. So an azide can seem stable though the real one would release energy by giving off N₂.", "Without a U, the gap in r²SCAN+rVV10 of a compound with moments on an open d shell can be several times too narrow.", "r²SCAN+rVV10 can choose the wrong magnetic order, or give one to a crystal that really has none."], "caution": "Some of these results are doubtful; see the notes after them.", "values": {"refractive_index_at_long_wavelengths": 1.86, "electronic_permittivity": 3.48, "refractive_index_at_589_nm": 1.93, "refractive_index_at_589_nm_by_polarisation": {"nearly perpendicular to the ab plane": 1.65, "at 5° from a": 1.83, "along b": 2.27}, "birefringence_at_long_wavelengths": 0.552, "birefringence_at_589_nm": 0.621, "abbe_number": 16, "onset_of_direct_absorption_at_1_per_μm_eV": 2.96, "onset_above_band_gap_eV": 0.13, "onset_of_direct_absorption_at_10_per_μm_eV": 4.1, "direct_absorption_at_589_nm_per_μm": 0, "efficiency_of_an_ideal_solar_cell_0.5_μm_thick_by_direct_absorption_percent": 3.5}, "structure": {"cell": {"a": 17.115, "b": 11.692, "c": 6.374, "beta": 106.22}, "sites": [["Mn", "4e", 0, 0.0697, 0.25], ["C", "4e", 0, 0.5015, 0.25], ["C", "8f", 0.0679, 0.323, 0.2527], ["C", "8f", 0.0706, 0.442, 0.2567], ["C", "8f", 0.1386, 0.2533, 0.2446], ["C", "8f", 0.2174, 0.3079, 0.2494], ["O", "8f", 0.1855, 0.0766, 0.2037], ["N", "4e", 0, 0.2654, 0.25], ["N", "8f", 0.0619, 0.0783, 0.6154], ["N", "8f", 0.0796, 0.1725, 0.6913], ["N", "8f", 0.0968, 0.2628, 0.7592], ["N", "8f", 0.123, 0.1457, 0.2235], ["H", "4e", 0, 0.5939, 0.25], ["H", "8f", 0.126, 0.4877, 0.2604], ["H", "8f", 0.1557, 0.0031, 0.1712], ["H", "8f", 0.21, 0.3607, 0.1034], ["H", "8f", 0.2375, 0.3637, 0.3922], ["H", "8f", 0.2363, 0.2559, 0.7475]], "relaxed_in": "r²SCAN+rVV10", "starting_structure": "a measured one from the Crystallography Open Database"}, "ground_state": {"method": "r²SCAN+rVV10", "program": "dft", "energy_above_hull_meV_per_atom": 364, "magnetic_order": "ferromagnetic", "kind_of_order_is_decided_in_this_method": false}, "notes_on_the_results": {"notes": ["Every transition is moved up by 1.18 eV, which makes the least direct gap 2.95 eV, as in HSE06. The band gap in HSE06 is 2.84 eV, and without a phonon or the flip of a spin nothing is absorbed between the two.", "The transition across r²SCAN+rVV10's least direct gap, at a point near k = (0.7, 0, 0.21), is weak: its Kane energy 2|p|²/m is 0.01 eV, as a mean over polarisations. The first transition at that point whose mean Kane energy is 1 eV or more lies 1.44 eV higher.", "Some polarisation reaches 1 per μm at 2.96 eV, but from 3.75 to 4.04 eV none does, and only at 4.10 eV do they all. The first polarisation lies along b and the last at 4° from c, 90° apart. In between, the strongest absorption falls back to 0.23 per μm, at 3.91 eV.", "Up to 10 eV, the mean ε₂, smoothed by 0.1 eV, has peaks of 3.9 at 4.4 eV, 3.1 at 4.9 eV, 4.1 at 7.1 eV and 2.1 at 7.8 eV.", "Sunlight (AM1.5G) offers 2.8 mA/cm² above the band gap of 2.84 eV, of which a film 500 nm thick on a mirror, with no reflection at its front, absorbs 1.5 by direct transitions. With only the radiative loss of a perfect absorber with that gap, a film's efficiency would be 3.5%.", "A weaker band lies below the main absorption, and the onset at 1 per μm may be either's.", "The remaining notes are on the crystal's structure and ground state.", "The magnetic order is undecided, since the lowest states are too close to rank with confidence."]}, "run_times": {"this_property": ["HSE06 single point with band energies (64 atoms, 12 k-points, bands at 5 k-points, spin-polarised): 81 s on 16 vCPUs (AMD EPYC).", "r²SCAN+rVV10 single point with independent-particle optics (64 atoms, 72 k-points, 36-point k-mesh for the optics, 285 bands, k·p interpolation between the k-points, spin-polarised): 2.1 min on 16 vCPUs (AMD EPYC).", "r²SCAN+rVV10 single point with independent-particle optics (64 atoms, 72 k-points, 1 k-point for the optics, 92 empty bands, spin-polarised): 2.2 min on 16 vCPUs (AMD EPYC).", "Together these used 90 vCPU-minutes."]}}